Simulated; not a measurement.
{"title": "GeH₄(g) → GeH₃* + H*, at the two atoms of one dimer (bare Si and bare Si) on Si(001)-2×1, with one Sb atom in the nearest like top site that isn't bonded to the site", "sort": "dissociative adsorption", "process": "epitaxy on Si from the vapour, or its doping, pretreatment or contamination", "equation": "GeH₄(g) → GeH₃* + H*", "surface": "Si(001)-2×1, with one Sb atom in the nearest like top site that isn't bonded to the site: rows of dimers, eight to a cell. It is clean. The site is the two atoms of one dimer (Si and Si), which are bare. In the equation, * marks a group on the surface.", "molecules": ["germane"], "series": [{"series": "dissociative adsorption, as a guest atom changes (reaction: GeH₄(g) → GeH₃* + H*; crystal: Si; face: (001)-2×1; cover of the other sites: none; at the two atoms of one dimer (bare Si and bare Si))", "what_changes": "a guest atom", "here": "with one Sb atom in the nearest like top site that isn't bonded to the site"}, {"series": "dissociative adsorption, as the reaction changes (crystal: Si; face: (001)-2×1; cover of the other sites: none; a guest atom: with one Sb atom in the nearest like top site that isn't bonded to the site; at the two atoms of one dimer (bare Si and bare Si))", "what_changes": "the reaction", "here": "GeH₄(g) → GeH₃* + H*"}], "method": {"slab": "The slab has 7 atomic layers, and was built at the bulk's r²SCAN+rVV10 lattice constants. Its lowest two layers are held, as is the underside's ending of H. The top's reconstruction and cover were chosen, and weren't tested against others. For this record DFT relaxed all but the 64 held atoms of the slab's 144 (Si₁₁₁SbH₃₂), in a periodic cell of 15.37 by 15.37 Å at 90° (2.36 nm²) that is 27.5 Å high.", "dft": "Plane-wave PAW DFT in our DFT code, with a cutoff of 510 eV (around which the plane waves fade out), the single k-point (0.25, 0.25), Gaussian smearing of 0.02 eV and a dipole correction. Each gas is one molecule in a box, at the same cutoff. Structures were converged on r²SCAN+rVV10's own forces, to 0.03 eV/Å unless a doubt says otherwise, by our optimiser, in which a learned potential only chooses the next point. Each energy is then a single point with a search for lower electronic states, magnetic ones included. The values in HSE06-D3(BJ), rev-vdW-DF2 and RPBE are such single points on r²SCAN+rVV10's structures, and not those methods' own minima or saddles. RPBE has no dispersion term, so can put a state that dispersion binds, as it does a large adsorbed molecule, far too high.", "search": "Paths were searched with the potential PET-MAD (PET-MAD-S 1.6, learned from r²SCAN without spin), with D3(BJ) added. From 2 choices of reacting atoms it relaxed 202 poses with the bonds half made, tried to climb from 15 of them to saddles, and drove the bonds from 20 other starts, and found 16 paths, repeats included. Some of those tries were on this slab with its other bare atoms of group IV capped by H, since the potential can let them catch the fragments. A saddle from there was only a first guess on the bare slab. 2 of the lowest paths were then tried in DFT. The record gives one that runs downhill from the gas if there is one, and otherwise the lowest, preferring those without side reactions. Each saddle has a negative curvature in DFT, and was followed down on both sides. A lower path, or another reaction altogether, may exist. Any barrier between the gas and the path's start wasn't searched for in DFT.", "zero_point_terms": "They are harmonic, from the vibrations of 11 atoms at and around the reacting bonds, with all the others held. Each is for r²SCAN+rVV10's own states, and needn't suit a method whose value is between others.", "warnings": "The optimiser's points go through the program's interface for dynamics, which can warn of a trajectory's energy whenever the search jumps to an unrelated structure. A real change of electronic state at a given structure shows against its single point, and is then listed as a doubt."}, "known_errors": ["This sort of step missed our check against measurements. Against 3 measured activation energies of hydrides' and HCl's sticking on Si(001) and Ge(001), with zero-point terms added and the lowest of our mechanisms for each, r²SCAN+rVV10 was off by 0.33 eV on average (98% of their mean size), and too low in each. On the same structures the error was 0.26 eV (77%) in HSE06-D3(BJ), 0.21 eV (62%) in rev-vdW-DF2, 0.19 eV (57%) in RPBE. An apparent activation energy of sticking is only a rough measure of the saddle's energy from the gas.", "In 94 random steps of this kind, a second search with two to four times the tries found a path more than 0.1 eV lower, or one with no barrier, in 6, where barriers averaged 1.0 eV. Six slower ones hadn't ended, and neither search can find a mechanism that wasn't among its routes.", "On our structures, mostly of non-metals, VASP's single points repeated 133 of r²SCAN+rVV10's barriers to 0.008 eV on average (1% of their mean size), and 159 reaction energies to 0.012 eV (1%). A finer k-mesh moved such values by under 0.01 eV on average (under 1%), and by 0.17 eV at most.", "Energies are electronic ones, extrapolated to no smearing, with no zero-point, thermal or entropy terms and no spin–orbit coupling. They hold for this slab and coverage, and the slab's size wasn't varied for this case."], "reacting_bonds": {"site_and_mechanism": "GeH₃ goes to a surface Si atom and H to the other", "bonds_to_form": ["Ge145–Si12", "H146–Si11"], "bonds_to_break": ["Ge145–H146"]}, "outcome": "One saddle was found on the path.", "values": [{"quantity": "barrier", "definition": "The energy of the saddle less that of the path's start.", "eV": {"r²SCAN+rVV10": 0.33, "HSE06-D3(BJ)": 0.33, "rev-vdW-DF2": 0.36, "RPBE": 0.35}, "agreement": "The slab's 3 methods with dispersion span 0.03 eV, or 9% of r²SCAN+rVV10's value.", "zero_point_term_to_add_eV": {"r²SCAN+rVV10": -0.02}}, {"quantity": "saddle's energy from the gas", "definition": "The energy of the saddle less that of the reactants apart. It's negative where the saddle lies below the gas's level.", "eV": {"r²SCAN+rVV10": -0.08, "HSE06-D3(BJ)": -0.18, "rev-vdW-DF2": -0.01, "RPBE": 0.36}, "agreement": "The slab's 3 methods with dispersion agree on the sign, and span 0.17 eV. RPBE, without dispersion, has the opposite sign to r²SCAN+rVV10.", "zero_point_term_to_add_eV": {"r²SCAN+rVV10": 0.0}}, {"quantity": "reverse barrier", "definition": "The energy of the saddle less that of the path's end.", "eV": {"r²SCAN+rVV10": 2.38, "HSE06-D3(BJ)": 2.34, "rev-vdW-DF2": 2.22, "RPBE": 2.21}, "agreement": "The slab's 3 methods with dispersion span 0.16 eV, or 7% of r²SCAN+rVV10's value.", "zero_point_term_to_add_eV": {"r²SCAN+rVV10": -0.05}}, {"quantity": "adsorption energy", "definition": "The energy of the path's start less that of the reactants apart. It's negative where the gas binds, before it reacts. Only places near the reacting sites were searched.", "eV": {"r²SCAN+rVV10": -0.41, "HSE06-D3(BJ)": -0.51, "rev-vdW-DF2": -0.36, "RPBE": 0.0}, "agreement": "The slab's 3 methods with dispersion agree on the sign, and span 0.15 eV, or 37% of r²SCAN+rVV10's value.", "zero_point_term_to_add_eV": {"r²SCAN+rVV10": 0.03}}, {"quantity": "reaction energy", "definition": "The energy of the path's end less that of the reactants apart. It's negative where the step releases energy. The product is the minimum in which this path ends, and may not be the lowest.", "eV": {"r²SCAN+rVV10": -2.46, "HSE06-D3(BJ)": -2.53, "rev-vdW-DF2": -2.22, "RPBE": -1.85}, "agreement": "The slab's 3 methods with dispersion agree on the sign, and span 0.31 eV, or 13% of r²SCAN+rVV10's value. RPBE, without dispersion, has the same sign as r²SCAN+rVV10.", "zero_point_term_to_add_eV": {"r²SCAN+rVV10": 0.06}}], "rate_constants": {"about": "log₁₀ of rates in s⁻¹ over one saddle at one site, by harmonic transition-state theory. Each takes its method's energies, and r²SCAN+rVV10's quantum vibrations of the atoms that the zero-point terms cover, with those under 50 cm⁻¹ raised to that. The spread is that of the methods with dispersion. It isn't the whole error, since tunnelling, other paths, anharmonic motion and the other atoms' entropy are left out. None is given where a barrier is too low for the theory, or from a molecule that the method binds by under 3kT. They haven't been checked against measurements, and aren't rates of growth or etching.", "tables": [{"of": "From the gas over the saddle. It's for a free site and an ideal gas at 1 Torr, and holds while adsorbed molecules mostly desorb again. None is given where they would mostly fill the site.", "rates": [{"celsius": 400, "log10_per_second": {"r²SCAN+rVV10": 3.0, "HSE06-D3(BJ)": 3.8, "rev-vdW-DF2": 2.4, "RPBE": -0.3}, "spread_in_decades": 1.4}, {"celsius": 600, "log10_per_second": {"r²SCAN+rVV10": 3.0, "HSE06-D3(BJ)": 3.6, "rev-vdW-DF2": 2.6, "RPBE": 0.5}, "spread_in_decades": 1.0}, {"celsius": 800, "log10_per_second": {"r²SCAN+rVV10": 3.1, "HSE06-D3(BJ)": 3.6, "rev-vdW-DF2": 2.7, "RPBE": 1.0}, "spread_in_decades": 0.9}, {"celsius": 1000, "log10_per_second": {"r²SCAN+rVV10": 3.1, "HSE06-D3(BJ)": 3.6, "rev-vdW-DF2": 2.8, "RPBE": 1.4}, "spread_in_decades": 0.8}]}, {"of": "From the path's start over the saddle. The molecule can desorb instead, so this doesn't rank gases by how readily they react.", "rates": [{"celsius": 400, "log10_per_second": {"r²SCAN+rVV10": 9.8, "HSE06-D3(BJ)": 9.8, "rev-vdW-DF2": 9.6, "RPBE": null}, "spread_in_decades": 0.2}, {"celsius": 600, "log10_per_second": {"r²SCAN+rVV10": 10.3, "HSE06-D3(BJ)": 10.3, "rev-vdW-DF2": 10.2, "RPBE": null}, "spread_in_decades": 0.1}, {"celsius": 800, "log10_per_second": {"r²SCAN+rVV10": 10.7, "HSE06-D3(BJ)": 10.7, "rev-vdW-DF2": 10.5, "RPBE": null}, "spread_in_decades": 0.2}, {"celsius": 1000, "log10_per_second": {"r²SCAN+rVV10": 10.9, "HSE06-D3(BJ)": 10.9, "rev-vdW-DF2": 10.8, "RPBE": null}, "spread_in_decades": 0.1}]}, {"of": "Backwards from the path's end over the saddle.", "rates": [{"celsius": 400, "log10_per_second": {"r²SCAN+rVV10": -4.7, "HSE06-D3(BJ)": -4.4, "rev-vdW-DF2": -3.5, "RPBE": -3.4}, "spread_in_decades": 1.2}, {"celsius": 600, "log10_per_second": {"r²SCAN+rVV10": -0.6, "HSE06-D3(BJ)": -0.4, "rev-vdW-DF2": 0.3, "RPBE": 0.3}, "spread_in_decades": 0.9}, {"celsius": 800, "log10_per_second": {"r²SCAN+rVV10": 1.9, "HSE06-D3(BJ)": 2.1, "rev-vdW-DF2": 2.7, "RPBE": 2.7}, "spread_in_decades": 0.8}, {"celsius": 1000, "log10_per_second": {"r²SCAN+rVV10": 3.6, "HSE06-D3(BJ)": 3.8, "rev-vdW-DF2": 4.3, "RPBE": 4.3}, "spread_in_decades": 0.7}]}]}, "notes": ["HSE06-D3(BJ)'s values are less sure, since the program warned of the surface before the step, the path's start, the saddle and the path's end (dispersion reference change)."], "states": {"about": "All of these are r²SCAN+rVV10's, unless a key names another method. An atom's number is its place in the cell, and a bonded neighbour is any atom within about 1.3 times the sum of the covalent radii, which at a saddle can be a mere contact. Energies count from the surface before the step, with any arriving gas far away. An imaginary wavenumber is from DFT's curvature along a direction that the optimiser's model gave, so its size is a lower limit. Stiff vibrations are the harmonic ones above 1300 cm⁻¹, of the atoms around the reacting bonds alone. Bader's charges are left out where their basins were doubtful, and on a slab with covalent bonds between like atoms, where their signs can mislead. Löwdin's are on another scale, and are too positive by the electrons that their orbitals miss, as their mean shows. Atoms' moments are Hirshfeld's. A slab's gap and edges are those of the whole thin slab at its k-points, surface states and underside included, so they aren't the material's own. Those points omit Γ, so they can overstate even the slab's gap, and serve only to compare states. Where a molecule has no bound empty level, its LUMO is a state of its box. The dipole is the whole cell's, and is positive where its positive end is on top.", "in_order": [{"state": "the surface before the step", "is": "a minimum", "bonded_neighbours_Å": {"Si11": "Si27 2.31, Si12 2.32, Si23 2.32", "Si12": "Si11 2.32, Si28 2.37, Si24 2.39"}, "loewdin_charges_e": {"Si11": 0.23, "Si12": -0.13, "mean of all atoms": 0.04}, "moments_muB": {"cell": 1.0, "Si8": 0.58}, "gap_eV": {"r²SCAN+rVV10": 0.49, "HSE06-D3(BJ)": 0.83}, "band_edges_from_the_vacuum_eV": {"r²SCAN+rVV10": {"highest_filled": -5.19, "lowest_empty": -4.69}, "HSE06-D3(BJ)": {"highest_filled": -5.31, "lowest_empty": -4.49}}, "dipole_e_Å": -0.27}, {"state": "the arriving gas", "is": "a molecule of GeH₄", "lengths_Å": {"Ge145–H146": 1.52}, "stiff_vibrations_per_cm": [2165, 2175, 2176, 2176], "bonded_neighbours_Å": {"Ge145": "H146 1.52, H149 1.52, H148 1.52, H147 1.52", "H146": "Ge145 1.52"}, "loewdin_charges_e": {"Ge145": 0.39, "H146": -0.04, "mean of all atoms": 0.04}, "homo_lumo_gap_eV": {"r²SCAN+rVV10": 8.5, "HSE06-D3(BJ)": 8.66}}, {"state": "the path's start", "is": "a minimum", "energy_eV": -0.41, "lengths_Å": {"Ge145–Si12": 3.83, "H146–Si11": 1.81, "Ge145–H146": 1.6}, "stiff_vibrations_per_cm": [1765, 2158, 2203, 2221], "bonded_neighbours_Å": {"Si11": "H146 1.81, Si27 2.34, Si23 2.34, Si12 2.38", "Si12": "Si11 2.38, Si28 2.38, Si24 2.39", "Ge145": "H149 1.51, H148 1.51, H147 1.52, H146 1.60", "H146": "Ge145 1.60, Si11 1.81"}, "loewdin_charges_e": {"Si11": 0.23, "Si12": -0.2, "Ge145": 0.51, "H146": -0.07, "mean of all atoms": 0.04}, "moments_muB": {"cell": 1.0, "Si8": 0.59}, "gap_eV": {"r²SCAN+rVV10": 0.48, "HSE06-D3(BJ)": 0.82}, "dipole_e_Å": 0.15}, {"state": "the saddle", "is": "a saddle", "energy_eV": -0.08, "lengths_Å": {"Ge145–Si12": 2.98, "H146–Si11": 1.6, "Ge145–H146": 1.81}, "angles_deg": {"H146–Ge145–Si12": 75, "Ge145–H146–Si11": 120}, "imaginary_wavenumber_per_cm": 230, "stiff_vibrations_per_cm": [1692, 2074, 2146, 2191], "bonded_neighbours_Å": {"Si11": "H146 1.60, Si27 2.34, Si23 2.35, Si12 2.39, Ge145 2.96", "Si12": "Si28 2.37, Si24 2.38, Si11 2.39, Ge145 2.98", "Ge145": "H149 1.52, H148 1.52, H147 1.54, H146 1.81, Si11 2.96, Si12 2.98", "H146": "Si11 1.60, Ge145 1.81"}, "loewdin_charges_e": {"Si11": 0.22, "Si12": -0.19, "Ge145": 0.5, "H146": -0.05, "mean of all atoms": 0.04}, "moments_muB": {"cell": 1.0, "Si8": 0.58}, "gap_eV": {"r²SCAN+rVV10": 0.47, "HSE06-D3(BJ)": 0.83}, "dipole_e_Å": 0.08}, {"state": "the path's end", "is": "a minimum", "energy_eV": -2.46, "lengths_Å": {"Ge145–Si12": 2.37, "H146–Si11": 1.49, "Ge145–H146": 4.0}, "stiff_vibrations_per_cm": [2105, 2126, 2135, 2155], "bonded_neighbours_Å": {"Si11": "H146 1.49, Si23 2.35, Si27 2.35, Si12 2.41", "Si12": "Si28 2.36, Si24 2.36, Si11 2.41, Ge145 2.37", "Ge145": "H147 1.53, H148 1.53, H149 1.53, Si12 2.37", "H146": "Si11 1.49"}, "loewdin_charges_e": {"Si11": 0.15, "Si12": 0.05, "Ge145": 0.26, "H146": -0.04, "mean of all atoms": 0.04}, "moments_muB": {"cell": 1.0, "Si8": 0.59}, "gap_eV": {"r²SCAN+rVV10": 0.57, "HSE06-D3(BJ)": 0.93}, "dipole_e_Å": -0.2}]}, "structures": {"about": "Positions in Å of the reacting groups and the atoms that hold them, with the vacuum along +z. The slab is periodic in its plane, so two bonded atoms may be printed a cell apart. The minima and saddles are r²SCAN+rVV10's.", "the path's start": "Si11 8.65 7.73 14.67; Si12 10.95 7.68 15.29; Si23 7.81 5.75 13.73; Si24 11.42 5.86 13.80; Si27 7.81 9.72 13.78; Si28 11.42 9.49 13.81; Ge145 8.02 7.76 17.76; H146 7.68 7.71 16.19; H147 6.64 7.78 18.39; H148 8.79 6.49 18.03; H149 8.82 9.02 17.96", "the saddle": "Si11 8.55 7.72 14.74; Si12 10.90 7.68 15.17; Si23 7.80 5.74 13.73; Si24 11.43 5.82 13.79; Si27 7.81 9.72 13.77; Si28 11.43 9.53 13.79; Ge145 9.20 7.71 17.62; H146 8.02 7.70 16.25; H147 7.87 7.75 18.39; H148 9.87 6.38 17.89; H149 9.96 8.99 17.93", "the path's end": "Si11 8.38 7.71 14.98; Si12 10.79 7.69 15.00; Si23 7.80 5.78 13.76; Si24 11.43 5.78 13.76; Si27 7.81 9.67 13.80; Si28 11.42 9.58 13.74; Ge145 11.78 7.76 17.15; H146 7.86 7.68 16.38; H147 11.35 9.02 17.89; H148 11.41 6.53 17.97; H149 13.30 7.80 16.98"}, "run_times": ["relaxations with the learned potential PET-MAD and D3(BJ) (144 atoms): 40 s on 8 vCPUs (AMD EPYC).", "r²SCAN+rVV10 relaxation in our DFT code, with the learned potential PET-MAD choosing the steps, 5 runs (144 to 149 atoms): 226 to 634 s each on 16 vCPUs (AMD EPYC, Intel Xeon).", "r²SCAN+rVV10 single point in our DFT code, with a search for lower electronic states, 8 runs (144 to 149 atoms): 111 to 338 s each on 16 vCPUs (AMD EPYC, Intel Xeon).", "search for the step's paths with the learned potential PET-MAD and D3(BJ), 2 runs (149 to 162 atoms): 3,528 to 6,456 s each on 16 vCPUs (AMD EPYC).", "r²SCAN+rVV10 relaxation of a molecule in our DFT code, with the learned potential PET-MAD choosing the steps (5 atoms): 18 s on 8 vCPUs (AMD EPYC).", "r²SCAN+rVV10 single point of a molecule in our DFT code, with a search for lower electronic states (5 atoms): 19 s on 8 vCPUs (AMD EPYC).", "r²SCAN+rVV10 search for saddles and their ends in our DFT code, with the learned potential PET-MAD choosing the steps (149 atoms): 3,141 s on 16 vCPUs (AMD EPYC).", "rev-vdW-DF2 single point of a molecule in our DFT code, with a search for lower electronic states (5 atoms): 11 s on 8 vCPUs (AMD EPYC).", "RPBE single point of a molecule in our DFT code, with a search for lower electronic states (5 atoms): 6 s on 8 vCPUs (AMD EPYC).", "HSE06-D3(BJ) single point of a molecule in our DFT code, with a search for lower electronic states (5 atoms): 16 s on 8 vCPUs (AMD EPYC).", "rev-vdW-DF2 single point in our DFT code, with a search for lower electronic states (144 atoms): 121 s on 16 vCPUs (AMD EPYC).", "RPBE single point in our DFT code, with a search for lower electronic states (144 atoms): 77 s on 16 vCPUs (AMD EPYC).", "HSE06-D3(BJ) single point in our DFT code, with a search for lower electronic states (144 atoms): 22 s on one H200.", "rev-vdW-DF2 single points on 3 structures in our DFT code, with a search for lower electronic states (149 atoms): 527 s on 16 vCPUs (AMD EPYC).", "RPBE single points on 3 structures in our DFT code, with a search for lower electronic states (149 atoms): 351 s on 16 vCPUs (AMD EPYC).", "HSE06-D3(BJ) single points on 3 structures in our DFT code, with a search for lower electronic states (149 atoms): 57 s on one H200.", "r²SCAN+rVV10 force constants by finite differences in our DFT code, 4 runs (144 to 149 atoms): 765 to 2,794 s each on 16 vCPUs (AMD EPYC, Intel Xeon).", "r²SCAN+rVV10 force constants by finite differences in our DFT code (5 atoms): 53 s on 8 vCPUs (AMD EPYC)."]}